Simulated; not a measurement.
{"formula": "CdZnSe2", "space_group": "P3m1", "property": "surface energy and band edges", "of": {"face": "(1 0 -1 2)", "terminations": ["half a plane of Se, with CdSe at 0.61 Å beneath it as cut", "half a plane of Se, with Zn at 1.11 Å beneath it as cut"]}, "method": {"name": "r²SCAN+rVV10 on a slab, with HSE06 for the band edges that are marked so", "program": "dft", "known_error": "In our tests on ten faces, ionisation energies were on average 0.4 eV off in HSE06 and 0.8 in r²SCAN, and up to 1.1 and 1.7 too low (MgO), and seven faces' affinities 0.3 and 0.4 eV off on average, and up to 0.9 and 1.2; the surface energy is untested."}, "notes": ["The band edges are the crystal's own, and leave out the face's states in the gap, which either side may hold.", "The cut leaves half of one plane on each side, and a face that ends in a whole plane can have very different values.", "The cut breaks 6.1 Zn–Se (2.44 to 2.50 Å) and 3.7 Cd–Se (2.60 to 2.63 Å) bonds per nm², for the two new faces together.", "The slab's two sides differ, so its energy and stress are their means, and any pair of numbers is in the order of the terminations.", "The slab is bare and stoichiometric. A learned potential (PET-OMat) chose its cut and starting positions, from which r²SCAN+rVV10 relaxed it, with its middle held. A reconstruction may have been missed.", "The remaining notes are on the crystal's structure and ground state.", "The gap in r²SCAN+rVV10 is typically 20 to 30% too narrow, by our tests."], "caution": "Some of these results are doubtful; see the notes after them.", "values": {"mean_surface_energy_J_per_m2": 0.71, "ionisation_energy_eV": [6.16, 6.43], "electron_affinity_eV": [4.94, 5.21], "ionisation_energy_hse06_eV": [6.47, 6.76], "electron_affinity_hse06_eV": [4.71, 5.0], "filled_surface_states_above_valence_top_eV": 0.54, "mean_tensile_surface_stress_averaged_over_directions_N_per_m": 0.1, "outer_atoms_move_out_from_slab_middle_A": [{"Se": 0.05}, {"Se": 0.15}]}, "structure": {"cell": {"a": 4.13, "c": 6.857}, "sites": [["Cd", "1a", 0, 0, 0], ["Zn", "1b", "1/3", "2/3", 0.492], ["Se", "1a", 0, 0, 0.3836], ["Se", "1b", "1/3", "2/3", 0.8476]], "relaxed_in": "r²SCAN+rVV10", "starting_structure": "a calculated one from the Open Quantum Materials Database", "slab": {"atoms": 72, "thickness_A": 22.3, "surface_cell": {"a": 8.26, "b": 9.91, "gamma": 90.0}}}, "ground_state": {"method": "r²SCAN+rVV10", "program": "dft", "energy_above_hull_meV_per_atom": 29, "magnetic_order": "none"}, "notes_on_the_results": {"notes": ["Relaxing moves Zn atoms by up to 1.2 Å, so the values are of a face that has rearranged, and may no longer end as it was cut.", "Another cut of this face gives 0.63 J/m², as the mean of its two sides.", "The remaining notes are on the crystal's structure and ground state.", "Another structure of this formula, one built by analogy in space group I-42d, lies 25 meV per atom below the crystal."]}, "run_times": {"this_property": ["The learned potential PET-OMat, first guess at the structure, which DFT may not use (4 atoms): 12 s on 4 vCPUs (Intel Xeon).", "The learned potential PET-OMat, screening and relaxations of candidate slabs, 3 runs (at most 128 atoms): from 41 s (1 face) to 2.5 min (12 faces) on 16 vCPUs, summing to 4.0 min.", "r²SCAN+rVV10 relaxation in a fixed cell, 8 runs (cell with vacuum): from 18 s (24 atoms, 12 k-points, 6 steps) to 6.9 min (72 atoms, 9 k-points, 7 steps) on 16 vCPUs, summing to 16 min.", "r²SCAN+rVV10 single point, 15 runs: from 16 s (48 atoms, 4 k-points, cell with vacuum) to 11 min (72 atoms, 42 k-points, cell with vacuum) on 16 vCPUs, summing to 30 min.", "r²SCAN+rVV10 single point, 7 runs: from 11 s (4 atoms, 105 k-points) to 69 s (8 atoms, 168 k-points) on 4 vCPUs (Intel Xeon), summing to 4.3 min.", "r²SCAN+rVV10 single point with band energies, 4 runs (cell with vacuum): from 30 s (24 atoms, 15 k-points, bands at 26 k-points) to 10 min (72 atoms, 12 k-points, bands at 17 k-points) on 16 vCPUs, summing to 15 min.", "r²SCAN+rVV10 single point with band energies, 2 runs (4 atoms, bands at 1 k-point): 6 s (75 k-points) and 8 s (196 k-points) on 4 vCPUs (Intel Xeon).", "HSE06 single point (4 atoms, 196 k-points): 15 s on 16 vCPUs (AMD EPYC).", "HSE06 single point, 4 runs (cell with vacuum): from 19 s (16 atoms, 6 k-points) to 4.5 min (48 atoms, 4 k-points) on 16 vCPUs, summing to 7.7 min.", "Together these used 20 vCPU-hours.", "These runs were for 4 cuts of its faces together."]}}